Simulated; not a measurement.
{"formula": "BaUO4", "space_group": "Pbcm", "property": "Bader charges", "method": {"name": "r²SCAN, with Bader's analysis of the density", "program": "our DFT code", "known_error": "In our tests on over 100 crystals, our DFT code's and VASP's mean charges of an element differed by 0.01 e in the median, and by about 0.3 e at most, in perchlorates, where our DFT code's match a calculation with all the electrons."}, "notes": ["Sites are numbered by element in the order of the structure's list, and are given only where an element's atoms differ by 0.05 e or more.", "A Bader charge is not an oxidation state: in a salt it's usually smaller, and in an alloy it also counts how the atoms share the space.", "Our own script averages the atoms' charges, and gives any maximum of the density on a bond between two like atoms of a non-metal or metalloid to those atoms.", "The values leave out spin–orbit coupling.", "The remaining notes are on the crystal's structure and ground state.", "Where empty 5f levels set the gap, that in r²SCAN can be far narrower than a hybrid functional's, and we haven't tested it against measurement.", "With spin–orbit coupling a gap in r²SCAN is usually too narrow, so it needn't be nearer the real one than the gap without."], "structure": {"cell": {"a": 5.795, "b": 8.146, "c": 8.249}, "sites": [["Ba", "4d", 0.4798, 0.1963, 0.25], ["U", "4a", 0, 0, 0], ["O", "4c", 0.1497, 0.25, 0], ["O", "4d", 0.1205, 0.527, 0.25], ["O", "8e", 0.2944, 0.5756, 0.5697]], "relaxed_in": "r²SCAN", "starting_structure": "a calculated one from the Materials Project"}, "values": {"mean_charges_e": {"Ba": 1.64, "U": 2.99, "O": -1.16}, "charges_of_unlike_sites_e": {"O1": -1.23, "O2": -1.21, "O3": -1.1}, "mean_basin_volumes_Å3": {"Ba": 23.6, "U": 14.5, "O": 14.8}}, "ground_state": {"method": "r²SCAN", "program": "our DFT code", "energy_above_hull_meV_per_atom": 0, "magnetic_order": "none"}, "run_times": {"this_property": ["Our DFT code, r²SCAN single point with Bader charges (24 atoms, 120 k-points): 24 s on 16 vCPUs (AMD EPYC)."]}}